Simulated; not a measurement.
{"formula": "La12InSi6", "space_group": "Im-3", "property": "electric field gradients and quadrupole couplings", "method": {"name": "r²SCAN", "program": "dft", "known_error": "In our tests on 74 crystals, 83 quadrupole couplings of various elements lay typically 10% from the measured ones, and within 25% four times in five, though small ones can be far off."}, "notes": ["The gradients are for atoms at rest. Vzz is the tensor's principal value of largest size. A coupling is the size of eQVzz/h, for the isotope's tabulated quadrupole moment Q (Stone, IAEA, INDC(NDS)-0833, 2021).", "Spin–orbit coupling is left out, which can move the gradients at and beside In. In our tests it moved some heavy elements' by next to nothing, and Bi's in Bi₂Se₃ by over half."], "caution": "Some of these results are doubtful; see the notes after them.", "values": {"sites": {"La": {"Vzz_1e21_V_per_m2": 10.9, "asymmetry": 0.49, "Vzz_axis": "along ⟨100⟩", "isotope": "139La", "quadrupole_coupling_size_MHz": 54.5, "highest_NQR_line_MHz": 11.4}, "In": {"Vzz_1e21_V_per_m2": 0.0}, "Si": {"Vzz_1e21_V_per_m2": -1.96, "asymmetry": 0.01}}}, "structure": {"cell": {"a": 10.571}, "sites": [["La", "24g", 0, 0.1888, 0.299], ["In", "2a", 0, 0, 0], ["Si", "12e", 0.1111, 0, 0.5]], "relaxed_in": "r²SCAN", "starting_structure": "a calculated one from the Alexandria database"}, "ground_state": {"method": "r²SCAN", "program": "dft", "energy_above_hull_meV_per_atom": 45, "magnetic_order": "none"}, "notes_on_the_results": {"notes": ["At Si, a coarser mesh of k-points may change the gradient by up to a quarter, or by 0.04 × 10²¹ V/m² where it is small."]}, "run_times": {"this_property": ["r²SCAN single point with electric field gradients, 2 runs (19 atoms): 13 s (6×6×6 k-mesh) and 14 s (7×7×7 k-mesh) on 16 vCPUs (AMD EPYC)."]}}